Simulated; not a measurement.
{"formula": "MgRhCuZn", "space_group": "F-43m", "property": "plasma frequency and Fermi velocity", "method": {"name": "r²SCAN", "program": "The DFT code and BoltzTraP2 26.3.1", "known_error": "In our tests on 28 metals, its plasma frequencies missed the measured ones by 13% in the median and were mostly too high, most of all in the magnets Fe and FeSn, at 1.7 and 2.6 times the measured."}, "notes": ["BoltzTraP2 interpolated the bands from 145 irreducible k-points. The sums over the Fermi surface are at 300 K, without spin–orbit coupling. The plasma frequency is Drude's, unscreened. All electrons are taken to have one mean free path λ, which isn't calculated. Correlations that make electrons heavier are left out."], "values": {"plasma_frequency_eV": 6.75, "rms_fermi_velocity_1e5_m_per_s": 7.96, "resistivity_times_mean_free_path_1e-16_ohm_m2": 9.11}, "structure": {"cell": {"a": 6.029}, "sites": [["Mg", "4a", 0, 0, 0], ["Rh", "4c", 0.25, 0.25, 0.25], ["Cu", "4d", 0.75, 0.75, 0.75], ["Zn", "4b", 0.5, 0.5, 0.5]], "relaxed_in": "r²SCAN", "starting_structure": "a calculated one from the Open Quantum Materials Database"}, "ground_state": {"method": "r²SCAN", "program": "dft", "energy_above_hull_meV_per_atom": 42, "magnetic_order": "none"}, "notes_on_the_results": {"notes": ["On their own k-mesh, these sums have 0.38 states per eV and atom at the Fermi level."]}, "run_times": {"this_property": ["r²SCAN single point with band energies, 3 runs (4 atoms, 9×9×9 k-mesh): from 7 s (bands at 56 k-points) to 10 s (bands at 320 k-points) on 4 vCPUs (AMD EPYC), summing to 26 s.", "BoltzTraP2, band interpolation and Boltzmann transport, 2 runs (4 atoms, 3 bands): 8 s (56 irreducible k-points) and 8 s (145 irreducible k-points) on 4 vCPUs (Intel Xeon).", "Together these used 2.8 vCPU-minutes."]}}